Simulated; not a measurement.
{"formula": "La2NiPt4Sb3", "space_group": "P-4m2", "property": "electric field gradients and quadrupole couplings", "method": {"name": "r²SCAN", "program": "our DFT code", "known_error": "These runs use our DFT code's usual PAW data, as the ground state did."}, "notes": ["The gradients are for atoms at rest. Vzz is the tensor's principal value of largest size. A coupling is the size of eQVzz/h, for the isotope's tabulated quadrupole moment Q (Stone, IAEA, INDC(NDS)-0833, 2021). A site's number counts its element's sites in the structure's order.", "Spin–orbit coupling is left out, which can move the gradients at and beside Pt and Sb. In our tests it moved some heavy elements' by next to nothing, and Bi's in Bi₂Se₃ by over half.", "The remaining notes are on the crystal's structure and ground state.", "r²SCAN can give a metal moments that are too large, or that the real one lacks, and can choose the wrong order."], "caution": "Some of these results are doubtful; see the notes after them.", "structure": {"cell": {"a": 4.561, "c": 10.395}, "sites": [["La", "2g", 0, 0.5, 0.2488], ["Ni", "1a", 0, 0, 0], ["Pt", "1c", 0.5, 0.5, 0.5], ["Pt", "1d", 0, 0, 0.5], ["Pt", "2g", 0, 0.5, 0.8833], ["Sb", "1b", 0.5, 0.5, 0], ["Sb", "2g", 0, 0.5, 0.6339]], "relaxed_in": "r²SCAN", "starting_structure": "a calculated one from the Alexandria database"}, "values": {"sites": {"La": {"Vzz_1e21_V_per_m2": 2.07, "asymmetry": 0.47, "isotope": "139La", "quadrupole_coupling_size_MHz": 10.3, "highest_NQR_line_MHz": 2.16}, "Ni": {"Vzz_1e21_V_per_m2": -2.78, "asymmetry": 0.21, "isotope": "61Ni", "quadrupole_coupling_size_MHz": 10.9, "highest_NQR_line_MHz": 5.48}, "Pt1": {"Vzz_1e21_V_per_m2": -6.28, "asymmetry": 0.01, "Vzz_axis": "along c"}, "Pt2": {"Vzz_1e21_V_per_m2": -5.27, "asymmetry": 0.06, "Vzz_axis": "along c"}, "Pt3": {"Vzz_1e21_V_per_m2": 12.7, "asymmetry": 0.14, "Vzz_axis": "at right angles to c"}, "Sb1": {"Vzz_1e21_V_per_m2": -2.22, "asymmetry": 0.5, "isotope": "121Sb", "quadrupole_coupling_size_MHz": 29.1, "highest_NQR_line_MHz": 8.37}, "Sb2": {"Vzz_1e21_V_per_m2": -2.77, "asymmetry": 0.08, "isotope": "121Sb", "quadrupole_coupling_size_MHz": 36.4, "highest_NQR_line_MHz": 10.9}}}, "ground_state": {"method": "r²SCAN", "program": "our DFT code", "energy_above_hull_meV_per_atom": 52, "magnetic_order": "ferromagnetic", "kind_of_order_is_decided_in_this_method": false}, "notes_on_the_results": {"notes": ["At Pt1, a coarser mesh of k-points changes the gradient by 8%.", "The gradient at Pt1, Pt2 and Pt3 is what is left of large parts that cancel.", "The gradient at Ni is less sure than the known error says. In our repeats of gradients over 0.3 × 10²¹ V/m² that passed our other checks, our DFT code's and VASP's sizes differed by over a quarter at 17 of 48 sites of Ni, against 4% of the sites of most other elements.", "At La, Ni, Sb1 and Sb2, a coarser mesh of k-points may change the gradient by up to a quarter, or by 0.04 × 10²¹ V/m² where it is small.", "We haven't compared a gradient at Pt1, Pt2 and Pt3 with measurement, so the known error doesn't cover it.", "The gradients are those of the magnetic state, whose order, uneven filling of the orbitals or slight distortion can give a site a gradient or an asymmetry that the structure's symmetry forbids. Where it makes a site's atoms differ, the largest is given. Vzz runs from +8.4 to +12.7 at Pt3, from −1.15 to +2.07 at La and from −2.77 to −1.56 at Sb2. An NQR line leaves out the hyperfine field of that order, which would split it.", "The remaining notes are on the crystal's structure and ground state.", "The magnetic order is undecided, since the lowest states are too close to rank with confidence.", "A distortion to a lower symmetry strains the crystal by up to 0.4% and shifts atoms by up to 0.05 Å, which is averaged out in the structure that is given."]}, "run_times": {"this_property": ["Our DFT code, r²SCAN single point with electric field gradients (40 atoms, 126 k-points, spin-polarised): 13 min on 16 vCPUs (Intel Xeon).", "Our DFT code, r²SCAN single point with electric field gradients on a coarser k-mesh as a check (40 atoms, 64 k-points, spin-polarised): 9.5 min on 16 vCPUs (Intel Xeon).", "Together these used 6.0 vCPU-hours."]}}